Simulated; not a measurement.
{"formula": "MnTl2SiPo4", "space_group": "I-42m", "property": "magnetic ground state among collinear orders", "method": {"name": "r²SCAN+rVV10", "program": "dft", "known_error": "On insulators without a U in our tests, it told rightly whether a magnet has a net moment or is an antiferromagnet in 124 of 135, missed measured ordered moments by 0.4 μB on average, and gave an order to 9 of 22 that really have none."}, "notes": ["The moments are spins alone, and a site's is that within a sphere whose radius is about 0.4 of its atom's shortest bond.", "The values with spin–orbit coupling rest on a further run, with no atom moved and the spins started along c. All the others leave it out.", "Nearly all the compounds of Po from which the hull is built are copies of like elements' compounds, so a missing competing phase is likelier than usual.", "The ground state's band edges weren't searched for again with spin–orbit coupling, so its gap with that may be too wide. The ground state's two gaps alone don't show whether spin–orbit coupling has inverted the bands.", "Without spin–orbit coupling, the gap in r²SCAN+rVV10 of a compound of Pb, Bi or Po can be far wider than the real one, as it is in PbTe and Bi₂Te₃.", "With spin–orbit coupling a gap in r²SCAN+rVV10 is usually too narrow, unless the bands are inverted, so it needn't be nearer the real one than the gap without."], "caution": "Some of these results are doubtful; see the notes after them.", "values": {"magnetic_order": "antiferromagnetic", "kind_of_order_is_decided_in_this_method": true, "net_moment_μB_per_formula_unit": 0.0, "site_moments_μB": {"Mn": [4.42, -4.42]}, "with_spin_orbit": {"sizes_of_spin_moments_μB": {"Mn": 4.41}}, "without_it_on_the_same_k_points": {"sizes_of_spin_moments_μB": {"Mn": 4.42}}, "list_of_orders": [{"order": "the ground state's order (spins opposed in none of the Mn–Mn pairs at 7.02 Å and all at 7.04 Å)", "energy_meV_per_magnetic_atom": -22}, {"order": "spins opposed in all of the Mn–Mn pairs at 7.02 Å and half at 7.04 Å", "energy_meV_per_magnetic_atom": -18.2}, {"order": "spins opposed in none of the Mn–Mn pairs at 7.02 Å and half at 7.04 Å", "energy_meV_per_magnetic_atom": -13.3}, {"order": "parallel spins", "energy_meV_per_magnetic_atom": 0}]}, "structure": {"cell": {"a": 8.617, "c": 7.021}, "sites": [["Mn", "2a", 0, 0, 0], ["Tl", "4c", 0, 0.5, 0], ["Si", "2b", 0, 0, 0.5], ["Po", "8i", 0.1731, 0.1731, 0.2705]], "relaxed_in": "r²SCAN+rVV10", "starting_structure": "a guess, made by putting other elements into a structure that learned potentials had estimated from like compounds, and scaling its cell"}, "ground_state": {"method": "r²SCAN+rVV10", "program": "dft", "energy_above_hull_meV_per_atom": 33}, "notes_on_the_results": {"notes": ["By their coarse meshes of k-points, the list's energies can be several meV off.", "Spins are opposed in 4/5 of the Mn–Mn pairs at 7.03 Å and in none at 8.62 Å. The spins form alternating (100) layers, 4.3 Å apart. With its spins parallel, the net moment is 5.00 μB per formula unit, which counts the spin outside the spheres too.", "This is the lowest state found from seven collinear starts. The list's distances and energies, per Mn, are from rougher runs with fewer k-points, on the structure relaxed from parallel spins. With the two compared states relaxed and with the full k-points, this state lies 20 meV per Mn below parallel spins."]}}